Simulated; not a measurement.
{"fragment": "Al(Me-amd)Cl2", "formula": "AlC4H9N2Cl2", "abbreviations": {"Me-amd": "N,N'-dimethylacetamidinate, C4H9N2"}, "face": "RhAl(110)", "about": "Part of a network of reactions for the thermal atomic layer deposition of RhAl on itself. The slab was cut from the crystal at rev-vdW-DF2's lattice (a = 2.990 Å), and is 6.4 Å thick, with its lowest 50% of atoms held and Al and Rh outermost. In rev-vdW-DF2 it had the lowest surface energy of 8 endings of 5 low-index faces that aren't polar, each in its smallest cell, at chemical potentials midway between those of the film's equilibria with its two neighbouring solids. In rev-vdW-DF2's tests of this slab with Cl, CO and an adatom, a finer k-mesh than the energies' moved an energy of adsorption by up to 0.04 eV (2.3%), a wider cell (where the site was the same) by 0.009 eV (0.5%), and more held layers by 0.06 eV (3.7%), where the percentages are of those energies' mean size.", "method": "Plane-wave PAW DFT. rev-vdW-DF2 made the structures and vibrations, from starts that learned potentials proposed, and r²SCAN+rVV10, optB88-vdW and RPBE are single points on those structures. optB88-vdW is close kin to rev-vdW-DF2, so their agreement shows little, and RPBE has no dispersion, so it binds large fragments too weakly. A star marks what is adsorbed. Each fragment is alone in its cell on a clean face, where a film that grows is crowded and rough. Energies are electronic, with no zero-point energy unless they say so. The slab is Al32Rh32, with its lowest 32 atoms held, in a cell of 1.01 nm² by 25 Å, with a dipole correction. Its k-mesh is 2×2 shifted for structures and 3×3 for energies, which are extrapolated from a Gaussian smearing of 0.2 eV. Each energy had a search for lower electronic states. rev-vdW-DF2's also tested for a magnet, and the other methods have spin only where it found one. Free molecules and solids were relaxed in rev-vdW-DF2 too, in cells and meshes of their own, and each method has one cutoff for them and the slab. Atoms count as bonded within 1.22 times the sum of their covalent radii plus 0.1 Å, and hollows of different stacking aren't told apart. Wavenumbers are with the slab held still, so by the reduced mass the stretch of a bond to one of its atoms is too low, by up to about half where that atom is much the lighter.", "search": "The learned potential PET-MAD relaxed 112 starts, which were made by docking it at random sites. It then tried 96 changes to the lowest. Another learned potential relaxed 144 more starts. DFT relaxed 5 of the proposed structures.", "known_errors": ["Against 9 binding energies of H, O and small molecules on Ru, Rh and Ir, derived from measurements, the mean absolute error was 0.33 eV (29% of the mean size) in rev-vdW-DF2, 0.49 (43%) in r²SCAN+rVV10, 0.33 (29%) in optB88-vdW and 0.29 (25%) in RPBE. In rev-vdW-DF2, all of them were too strong. RPBE's error is mostly that of NH₃ and two alkanes, which it binds too weakly or not at all. In rev-vdW-DF2, 7 differences between them of over 0.2 eV (0.61 on average) were 25% off, and 100% had the right sign. So rev-vdW-DF2 missed our pass mark (0.2 eV and 25%, with differences under 50% off and 85% right in sign). Trends between faces are barely tested. No measured case had a halogen, a precursor or a large ligand, or was on Mo or a compound.", "In all 26 whole reactions that were checked against tabulated enthalpies (of metal halides, carbonyls and RuO₄), all four methods put the way from the gaseous precursor to the film too far uphill, by a mean 1.6 to 1.9 eV a molecule (47% to 57% of the mean size). Their spread doesn't show this error, and how it's shared among the steps is unknown.", "A random 75 early fragments were searched again, about three times as hard and from another seed. In rev-vdW-DF2 that found a state over 0.1 eV lower (3% of a mean formation energy) in 6 of them, by at most 0.8 eV. The larger ones among them had had about 50 to 65 starts on PET-MAD, where later ones have 112."], "first_starts_that_became_something_else_on_PET-MAD": {"Al(Me-amd)Cl* + Cl*": 49, "Al(Me-amd)* + 2 Cl*": 1}, "adsorption_energy_eV": {"reaction": "Al(Me-amd)Cl2(g) → Al(Me-amd)Cl2*", "rev-vdW-DF2": -1.82, "r²SCAN+rVV10": -2.07, "optB88-vdW": -1.86, "RPBE": 0.09, "range": "2.16 eV, 148% of their mean size (0.25 eV without RPBE)", "signs": "differ, but only by RPBE's"}, "formation_energy_eV": {"reaction": "Al(solid) + 4 CH4(g) + 2 NH3(g) + 2 HCl(g) → Al(Me-amd)Cl2* + 7.5 H2(g)", "rev-vdW-DF2": -0.87, "r²SCAN+rVV10": -0.67, "optB88-vdW": -1.27, "RPBE": 2.09, "range": "3.36 eV, 274% of their mean size (0.60 eV without RPBE)", "signs": "differ, but only by RPBE's"}, "desorption": {"about": "Whole, by detailed balance with an ideal gas, assuming that every collision sticks with no barrier, on 15 sites a nm². It may react sooner. The adsorbate's atoms vibrate harmonically on a rigid slab, with imaginary modes and those under 50 cm⁻¹ raised to that, which understates the entropy of what is loosely bound.", "°C": [200, 300, 400], "rev-vdW-DF2_zero_point_change_on_adsorbing_eV": 0.04, "free_energy_of_adsorption_at_10_Pa_eV": {"rev-vdW-DF2": [-0.2, 0.13, 0.45], "r²SCAN+rVV10": [-0.45, -0.12, 0.21], "optB88-vdW": [-0.25, 0.08, 0.41]}, "log10_rate_constant_per_s": {"rev-vdW-DF2": [1.6, 4.9, 7.1], "r²SCAN+rVV10": [-1.0, 2.7, 5.2], "optB88-vdW": [1.2, 4.5, 6.8], "range": [2.6, 2.2, 1.9]}, "unbound_at_this_structure_or_too_weakly_bound_for_a_rate_in": ["RPBE"]}, "in_rev-vdW-DF2": {"bonded": "Al to 2 Al and 2 Rh; N to 1 Rh; N to 1 Al; Cl to 1 Al", "bonds_to_the_slab_Å": {"Al1–Rh(s)": [2.43, 3.02], "Al1–Al(s)": [2.89, 3.17], "N6–Rh(s)": [2.35], "N12–Al(s)": [1.99], "Cl17–Al(s)": [2.58]}, "own_bonds_Å": {"Al1–N6": 2.03, "C2–N6": 1.48, "N6–C7": 1.38, "C7–C8": 1.5, "C7–N12": 1.32, "N12–C13": 1.47, "Al1–Cl17": 2.29, "Al1–Cl18": 2.17}, "bader_charge_e": -0.24, "bader_charges_e": {"Al1": 2.19, "C2": 0.31, "N6": -1.25, "C7": 0.96, "C8": 0.01, "N12": -1.36, "C13": 0.31, "Cl17": -0.83, "Cl18": -0.82}, "work_function_eV": {"clean": 5.05, "with_it": 4.46}, "d_band_centre_of_the_bonded_atoms_when_clean_eV": -1.61, "largest_move_of_a_slab_atom_Å": 0.21, "wavenumbers_cm-1": "48 50 63 85 94 118 128 139 145 155 172 202 220 232 271 305 316 335 343 406 417 470 520 546 602 806 937 1000 1015 1081 1094 1108 1125 1133 1305 1346 1374 1399 1405 1416 1427 1429 1449 1451 1517 2877 2918 2945 2951 2984 3001 3017 3048 3069", "poses_and_their_eV_above_it_on_the_structures_mesh": [["Al to 2 Al and 2 Rh; N to 1 Rh; N to 1 Al; Cl to 1 Al", 0.0], ["Al to 1 Al and 2 Rh; N to 1 Al; N to 1 Rh; Cl to 1 Al", 0.0], ["Al to 1 Al and 2 Rh; N to 1 Al (×2); Cl to 1 Rh", 0.0], ["Al to 1 Al and 2 Rh; N to 1 Al (×2); Cl to 1 Rh", 0.02], ["Al to 1 Al and 2 Rh; N to 1 Al; N to 1 Rh; Cl to 1 Rh", 0.07]], "structure_Å": "Al1 0.00 0.00 2.12; C2 1.90 2.21 3.01; H3 2.69 1.56 2.62; H4 2.21 3.26 2.85; H5 1.80 2.01 4.09; N6 0.64 1.92 2.29; C7 -0.48 2.57 2.77; C8 -0.40 3.39 4.02; H9 -1.30 4.00 4.15; H10 -0.29 2.73 4.90; H11 0.48 4.05 3.99; N12 -1.62 2.39 2.13; C13 -2.88 2.66 2.83; H14 -2.87 2.21 3.83; H15 -3.09 3.74 2.90; H16 -3.69 2.21 2.24; Cl17 2.01 -1.02 2.54; Cl18 -1.09 -0.35 3.96; Al(s) -1.67 1.89 0.20; Al(s) 1.89 -0.59 0.00; Rh(s) 0.98 1.89 -0.04; Rh(s) -0.73 -0.52 -0.14"}, "run_times": ["a search for a fragment's poses with the learned potential PET-MAD (82 atoms): 693 s on 16 vCPUs (Intel Xeon).", "relaxations with a learned potential, and not DFT (82 atoms): 28 s on one shared H100.", "rev-vdW-DF2 relaxation of a slab, 6 runs (64 to 82 atoms): 21 to 376 s each on 16 vCPUs (AMD EPYC, Intel Xeon).", "rev-vdW-DF2 single point on a slab, with a search for lower electronic states, 4 runs (64 to 82 atoms): 12 to 242 s each on 16 vCPUs (AMD EPYC, Intel Xeon).", "r²SCAN+rVV10 single point on a slab, with a search for lower electronic states, 2 runs (64 to 82 atoms): 72 to 90 s each on 16 vCPUs (AMD EPYC).", "optB88-vdW single point on a slab, with a search for lower electronic states, 2 runs (64 to 82 atoms): 21 to 279 s each on 16 vCPUs (AMD EPYC, Intel Xeon).", "RPBE single point on a slab, with a search for lower electronic states, 2 runs (64 to 82 atoms): 18 to 50 s each on 16 vCPUs (AMD EPYC, Intel Xeon).", "rev-vdW-DF2 force constants of an adsorbate by finite differences in the DFT code, 3 runs (82 atoms): 561 to 956 s each on 16 vCPUs (AMD EPYC, Intel Xeon)."]}